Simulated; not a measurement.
{"step": "Co(Me-amd)* → Co* + Me-amd*", "abbreviations": {"Me-amd": "N,N'-dimethylacetamidinate, C4H9N2"}, "face": "CoSi(100)", "about": "Part of a network of reactions for the thermal atomic layer deposition of CoSi on itself. The slab was cut from the crystal at rev-vdW-DF2's lattice (a = 4.419 Å), and is 7.5 Å thick, with its lowest 50% of atoms held and Co and Si outermost. In rev-vdW-DF2 it had the lowest surface energy, by only 1 to 3%, of 29 endings of 6 low-index faces that aren't polar, each in its smallest cell, at chemical potentials midway between those of the film's equilibria with its two neighbouring solids. In rev-vdW-DF2's tests of this slab with Cl, CO and an adatom, a finer k-mesh than the energies' moved an energy of adsorption by up to 0.008 eV (0.5%), a wider cell (where the site was the same) by 0.005 eV (0.3%), and more held layers by 0.01 eV (0.7%), where the percentages are of those energies' mean size. The clean slab has no moment in rev-vdW-DF2, but r²SCAN+rVV10 has a magnetic state that is 20 meV an atom lower, which isn't used.", "method": "Plane-wave PAW DFT in our DFT code. rev-vdW-DF2 made the structures and vibrations, from starts that learned potentials proposed, and r²SCAN+rVV10, optB88-vdW and RPBE are single points on those structures. optB88-vdW is close kin to rev-vdW-DF2, so their agreement shows little, and RPBE has no dispersion, so it binds large fragments too weakly. A star marks what is adsorbed. Each fragment is alone in its cell on a clean face, where a film that grows is crowded and rough. Energies are electronic, with no zero-point energy unless they say so. The slab is Co48Si48, with its lowest 48 atoms held, in a cell of 1.17 nm² by 25 Å, with a dipole correction. Its k-mesh is 2×2 shifted for structures and 3×3 for energies, which are extrapolated from a Gaussian smearing of 0.2 eV. Each energy had a search for lower electronic states. rev-vdW-DF2's also tested for a magnet, and the other methods have spin only where it found one. Wavenumbers are with the slab held still, so by the reduced mass the stretch of a bond to one of its atoms is too low, by up to about half where that atom is much the lighter. Reactants and products are each at their lowest found, and apart, from runs that aren't among those timed here. Atoms count as bonded within 1.22 times the sum of their covalent radii plus 0.1 Å, and hollows of different stacking aren't told apart.", "search": "The learned potential PET-MAD began 32 scans, and refined the lowest, which it also tried at 24 other places. Another learned potential climbed from 32 copies of the lowest tops. DFT tried 1 of the lowest paths, and a lower one may exist. Moves between sites and conformers are taken to be faster than the step. One calculator jumped between all these structures, which is the likely cause of any warning on its trajectory's energy.", "known_errors": ["Against 15 barriers of small molecules on Ru, Rh, Ir and NiAl, derived from measurements (three are those of functionals that match molecular beams, one of them RPBE), the mean absolute error was 0.41 eV (46% of the mean size) in rev-vdW-DF2, 0.50 (55%) in r²SCAN+rVV10, 0.35 (39%) in optB88-vdW and 0.16 (18%) in RPBE. On average rev-vdW-DF2 put the 7 from the gas 0.56 eV (77%) too low, the 5 splittings on the surface 0.29 eV (31%) too low and the 3 recombinations 0.28 eV (22%) too high. In rev-vdW-DF2, 29 differences between them of over 0.2 eV (0.87 on average) were 58% off, and 86% had the right sign. So rev-vdW-DF2 missed our pass mark (0.2 eV and 25%, with differences under 50% off and 85% right in sign). RPBE met it. Trends between faces are barely tested. No measured case had a halogen, a precursor or a large ligand, or was on Mo or a silicide.", "In all 26 whole reactions that were checked against tabulated enthalpies (of metal halides, carbonyls and RuO₄), all four methods put the way from the gaseous precursor to the film too far uphill, by a mean 1.6 to 1.9 eV a molecule (47% to 57% of the mean size). Their spread doesn't show this error, and how it's shared among the steps is unknown.", "A random 162 steps were searched again on PET-MAD alone, about three times as hard and from another seed. In rev-vdW-DF2 its top was over 0.1 eV lower (about 14% of a typical barrier) in 24, and that much higher in 11. Only 10 of the lower ones were converged saddles that lead to the products, and those were at most 0.5 eV lower.", "As a test of the program alone, VASP made r²SCAN+rVV10 single points on the same structures for 1099 steps of smaller fragments without spin. Its barriers differed from our DFT code's by a mean 0.004 eV (0.6% of their mean size), and by at most 0.03."], "outcome": "The top is a saddle that was converged on DFT's forces, with a negative curvature along its mode. DFT relaxations from its two sides gave the structures before and after it. Those could stop at 0.05 eV/Å, so either may be a shelf and no true minimum.", "top_above_the_reactants_eV": {"rev-vdW-DF2": 0.62, "r²SCAN+rVV10": 0.73, "optB88-vdW": 0.6, "RPBE": 0.56, "range": "0.17 eV, 27% of their mean size (0.13 eV without RPBE)"}, "reaction_energy_eV": {"rev-vdW-DF2": 0.34, "r²SCAN+rVV10": 0.44, "optB88-vdW": 0.32, "RPBE": 0.16, "range": "0.28 eV, 89% of their mean size (0.12 eV without RPBE)", "signs": "agree"}, "rates": {"about": "By transition-state theory, at kT/h over the highest in free energy of the top and the two sides, with no tunnelling, diffusion or count of equivalent paths. Where two fragments meet, a constant is per site, and is to be multiplied by both coverages. The adsorbate's atoms vibrate harmonically on a rigid slab, with imaginary modes and those under 50 cm⁻¹ raised to that, which understates the entropy of what is loosely bound.", "°C": [200, 300, 400], "forward": {"rev-vdW-DF2_zero_point_change_to_the_top_eV": -0.02, "rev-vdW-DF2_prefactor_over_the_top_at_300_°C_per_s": "6.1e+12", "log10_rate_constant_per_s": {"rev-vdW-DF2": [6.3, 7.5, 8.3], "r²SCAN+rVV10": [5.2, 6.5, 7.5], "optB88-vdW": [6.5, 7.7, 8.4], "RPBE": [6.9, 8.0, 8.7], "range": [1.7, 1.5, 1.2], "range_without_RPBE": [1.3, 1.2, 0.9]}}, "backward": {"rev-vdW-DF2_zero_point_change_to_the_top_eV": -0.02, "rev-vdW-DF2_prefactor_over_the_top_at_300_°C_per_s": "2.0e+12", "log10_rate_constant_per_s": {"rev-vdW-DF2": [9.5, 10.0, 10.4], "r²SCAN+rVV10": [9.4, 9.9, 10.3], "optB88-vdW": [9.5, 10.0, 10.3], "RPBE": [8.2, 9.0, 9.5], "range": [1.3, 1.0, 0.9], "range_without_RPBE": [0.1, 0.1, 0.1]}}}, "in_rev-vdW-DF2": {"apart": {"Co(Me-amd)*": "Co to 3 Co and 2 Si; N to 1 Co; N to 1 Si", "Co*": "Co to 3 Co and 2 Si", "Me-amd*": "N to 1 Co; N to 1 Si"}, "along_the_path": {"before": {"eV_against_the_top_on_the_structures_mesh": -0.03, "parting_Co1–N12_Å": 2.17, "bonded": "Co to 2 Co and 3 Si; N to 1 Co; N to 1 Si"}, "top": {"eV_against_the_top_on_the_structures_mesh": 0.0, "parting_Co1–N12_Å": 2.52, "bonded": "Co to 2 Co and 2 Si; N to 1 Co; N to 1 Si"}, "after": {"eV_against_the_top_on_the_structures_mesh": -0.13, "parting_Co1–N12_Å": 3.49, "bonded": "Co to 3 Co and 2 Si; N to 1 Co; N to 1 Si"}}, "at_the_top": {"bonds_to_the_slab_Å": {"Co1–Si(s)": [2.26, 2.3], "Co1–Co(s)": [2.35, 2.5], "N6–Co(s)": [1.93], "N12–Si(s)": [1.87]}, "own_bonds_Å": {"C2–N6": 1.47, "N6–C7": 1.32, "C7–C8": 1.51, "C7–N12": 1.38, "N12–C13": 1.48}, "bader_charge_e": -0.71, "bader_charges_e": {"Co1": -0.04, "C2": 0.31, "N6": -1.08, "C7": 0.95, "C8": 0.02, "N12": -1.35, "C13": 0.31}, "work_function_eV": {"clean": 4.79, "with_it": 3.58}, "d_band_centre_of_the_bonded_atoms_when_clean_eV": -1.15, "moment_of_the_cell_μB": 1.86, "largest_move_of_a_slab_atom_Å": 0.16, "wavenumbers_cm-1": "54i 71 100 115 118 133 148 158 165 192 222 255 266 323 370 412 527 549 630 804 961 996 1014 1074 1089 1107 1120 1141 1306 1354 1382 1405 1414 1421 1431 1439 1449 1453 1514 2903 2924 2946 2970 2990 3010 3011 3052 3059", "structure_Å": "Co1 0.00 0.00 1.08; C2 2.41 -3.41 2.67; H3 3.01 -4.13 2.11; H4 3.00 -2.48 2.75; H5 2.23 -3.81 3.68; N6 1.16 -3.16 1.95; C7 0.23 -2.49 2.60; C8 0.41 -2.04 4.03; H9 0.32 -2.89 4.72; H10 -0.32 -1.29 4.31; H11 1.41 -1.62 4.17; N12 -0.95 -2.16 1.95; C13 -2.17 -2.01 2.77; H14 -3.03 -1.97 2.09; H15 -2.16 -1.08 3.36; H16 -2.30 -2.87 3.44; Co(s) 0.41 -1.12 -0.95; Si(s) -0.65 1.23 -0.70; Si(s) 2.02 0.51 0.11; Co(s) -2.14 -0.40 -0.14; Co(s) 1.06 -3.61 0.07; Si(s) -1.06 -2.54 0.12"}}, "doubts": ["Some of these results are doubtful; see the notes after them."], "notes_on_the_results": {"doubts": ["Co(Me-amd)* has a moment, but r²SCAN+rVV10 would make the whole slab a magnet. So that method ran without spin, and its energy includes rev-vdW-DF2's change with spin, of -0.04 eV.", "Co* has a moment, but r²SCAN+rVV10 would make the whole slab a magnet. So that method ran without spin, and its energy includes rev-vdW-DF2's change with spin, of -0.08 eV.", "The top has a moment, but r²SCAN+rVV10 would make the whole slab a magnet. So that method ran without spin, and its energy includes rev-vdW-DF2's change with spin, of -0.13 eV."]}, "run_times": ["a search for a fragment's poses with the learned potential PET-MAD (112 atoms): 1,343 s on 16 vCPUs (Intel Xeon).", "a search for a step's saddles with the learned potential PET-MAD (112 atoms): 1,576 s on 16 vCPUs (AMD EPYC).", "rev-vdW-DF2 search for a saddle and its ends in our DFT code, with the learned potential PET-MAD choosing the steps (112 atoms): 858 s on 16 vCPUs (AMD EPYC).", "rev-vdW-DF2 relaxation of a slab in our DFT code (96 atoms): 26 s on 16 vCPUs (AMD EPYC).", "rev-vdW-DF2 single point on a slab in our DFT code, with a search for lower electronic states, 3 runs (96 to 112 atoms): 18 to 381 s each on 16 vCPUs (AMD EPYC, Intel Xeon).", "r²SCAN+rVV10 single point on a slab in our DFT code, with a search for lower electronic states, 2 runs (96 to 112 atoms): 173 to 224 s each on 16 vCPUs (AMD EPYC).", "optB88-vdW single point on a slab in our DFT code, with a search for lower electronic states (96 atoms): 42 s on 16 vCPUs (AMD EPYC).", "RPBE single point on a slab in our DFT code, with a search for lower electronic states (96 atoms): 36 s on 16 vCPUs (AMD EPYC).", "searches for saddles and their ends with a learned potential, and not DFT (112 atoms): 31 s on one shared H100.", "rev-vdW-DF2 single point on a slab in our DFT code, with a search for lower electronic states (112 atoms): 248 s on 32 vCPUs (AMD EPYC).", "optB88-vdW single point on a slab in our DFT code, with a search for lower electronic states (112 atoms): 1,120 s on 32 vCPUs (Intel Xeon).", "RPBE single point on a slab in our DFT code, with a search for lower electronic states (112 atoms): 2,119 s on 32 vCPUs (Intel Xeon).", "rev-vdW-DF2 force constants of an adsorbate by finite differences in our DFT code, 3 runs (112 atoms): 849 to 4,185 s each on 16 vCPUs (AMD EPYC, Intel Xeon)."]}